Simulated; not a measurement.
{"formula": "C15H16N2O", "space_group": "Cc", "property": "effective masses", "method": {"name": "r²SCAN+rVV10 without spin–orbit coupling or phonons, as the bare bands' conductivity masses, averaged over each edge's carriers at 300 K", "program": "The DFT code and BoltzTraP2 26.3.1"}, "notes": ["A carrier's mass is the harmonic mean over directions.", "The distance to the next band is the least at one k-point, among the states within 0.1 eV of the edge.", "Values are capped at 50 mₑ. A heavier mass is only rough, and the interpolation's noise can make it far too light.", "Coordinates of k are in the reciprocal axes of the conventional cell.", "The remaining notes are on the crystal's structure and ground state.", "In a crystal of molecules, the gap in r²SCAN+rVV10 was typically 35 to 45% narrower than by G₀W₀ in our tests."], "values": {"electron_mass_mₑ": 3.3, "electron_masses_by_direction_mₑ": {"at 16° from c": 1.8, "at 16° from the normal to the bc plane": 4.4, "along b": 8.1}, "electron_density_of_states_mass_mₑ": 5.0, "effective_density_of_conduction_states_at_300_K_per_cm3": 2.8e+20, "conduction_bottom_at": "near k = (0.41, 1, 0.01)", "distance_to_the_next_conduction_band_eV": 0.14, "hole_mass_mₑ": 3.0, "hole_masses_by_direction_mₑ": {"at 7° from c": 1.2, "at 7° from the normal to the bc plane": 6.0, "along b": "over 50"}, "hole_density_of_states_mass_mₑ": 5.2, "effective_density_of_valence_states_at_300_K_per_cm3": 3e+20, "valence_top_at": "zone-boundary point k = (0.5, 0.5, 0)", "distance_to_the_next_valence_band_eV": 0.26}, "structure": {"cell": {"a": 6.609, "b": 17.589, "c": 10.294, "beta": 106.25}, "sites": [["C", "4a", 0, 0.0009, 0], ["C", "4a", 0.0084, 0.2281, 0.9193], ["C", "4a", 0.0163, 0.4315, 0.7521], ["C", "4a", 0.0671, 0.4235, 0.2238], ["C", "4a", 0.0731, 0.2902, 0.733], ["C", "4a", 0.0983, 0.4987, 0.7079], ["C", "4a", 0.1108, 0.3713, 0.7073], ["C", "4a", 0.1824, 0.1842, 0.8832], ["C", "4a", 0.1771, 0.3722, 0.1671], ["C", "4a", 0.2412, 0.4748, 0.6355], ["C", "4a", 0.2663, 0.2402, 0.7969], ["C", "4a", 0.2862, 0.1592, 0.3283], ["C", "4a", 0.3169, 0.3975, 0.0955], ["C", "4a", 0.3533, 0.4742, 0.0778], ["C", "4a", 0.3632, 0.0767, 0.3333], ["H", "4a", 0.041, 0.0462, 0.4433], ["H", "4a", 0.1468, 0.0241, 0.0659], ["H", "4a", 0.1093, 0.1345, 0.8245], ["H", "4a", 0.1532, 0.3117, 0.176], ["H", "4a", 0.1621, 0.1694, 0.2339], ["H", "4a", 0.2246, 0.1722, 0.4136], ["H", "4a", 0.2264, 0.0397, 0.2937], ["H", "4a", 0.2991, 0.1634, 0.9734], ["H", "4a", 0.327, 0.2138, 0.7197], ["H", "4a", 0.3247, 0.3627, 0.5866], ["H", "4a", 0.3907, 0.2755, 0.861], ["H", "4a", 0.3983, 0.3561, 0.05], ["H", "4a", 0.4347, 0.0595, 0.4383], ["H", "4a", 0.4269, 0.4547, 0.4278], ["H", "4a", 0.4607, 0.0957, 0.7803], ["H", "4a", 0.4784, 0.2374, 0.1393], ["O", "4a", 0.4248, 0.287, 0.5094], ["N", "4a", 0.2458, 0.3967, 0.6366], ["N", "4a", 0.4564, 0.2124, 0.3344]], "relaxed_in": "r²SCAN+rVV10", "starting_structure": "a measured one from the Crystallography Open Database"}, "ground_state": {"method": "r²SCAN+rVV10", "program": "dft", "energy_above_hull_meV_per_atom": 125, "magnetic_order": "none"}, "notes_on_the_results": {"notes": ["The conduction band comes within 0.02 eV of its bottom at the zone-boundary point k = (0.5, 0.5, 0) too.", "Holes, whose edge lies at the zone-boundary point k = (0.5, 0.5, 0): 1.24 mₑ at 7° from c, 6.03 at 7° from the normal to the bc plane and 63 along b, with a harmonic mean of 3.03. Their density-of-states mass, with all bands and valleys, is 5.18 mₑ. At the edge's own wavevector, the next band lies 0.45 eV lower. Among the states within 0.1 eV of the edge, that vertical distance falls to about 0.26 eV.", "The remaining notes are on the crystal's structure and ground state.", "Its volume ends 6% smaller than in the measured structure from which it began. The calculation leaves out thermal and zero-point expansion."], "on_the_method": {"known_error": "We have no test on crystals of molecules or on bands as narrow as its electrons' and holes', whose masses depend strongly on the functional, and whose real carriers often hop as small polarons."}}, "run_times": {"this_property": ["r²SCAN+rVV10 single point with band energies, 6 runs (68 atoms, 20 k-points): from 14 s (bands at 38 k-points) to 2.5 min (bands at 320 k-points) on 16 vCPUs, summing to 8.5 min.", "BoltzTraP2, band interpolation and Boltzmann transport (68 atoms, 4 bands, 517 irreducible k-points): 4 s on 4 vCPUs (AMD EPYC).", "Together these used 2.3 vCPU-hours."]}}